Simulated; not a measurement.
{"formula": "Ca3Pt3Si", "space_group": "C2/m", "property": "electric field gradients and quadrupole couplings", "method": {"name": "r²SCAN", "program": "dft", "known_error": "These runs use's own PAW data, which differ from the ground state's."}, "notes": ["The gradients are for atoms at rest. Vzz is the tensor's principal value of largest size. A coupling is the size of eQVzz/h, for the isotope's tabulated quadrupole moment Q (Stone, IAEA, INDC(NDS)-0833, 2021). A site's number counts its element's sites in the structure's order.", "Spin–orbit coupling is left out, which can move the gradients at and beside Pt. In our tests it moved some heavy elements' by next to nothing, and Bi's in Bi₂Se₃ by over half."], "caution": "Some of these results are doubtful; see the notes after them.", "structure": {"cell": {"a": 10.494, "b": 4.244, "c": 14.557, "beta": 110.91}, "sites": [["Ca", "4i", 0.0218, 0, 0.3812], ["Ca", "4i", 0.1021, 0, 0.9245], ["Ca", "4i", 0.2542, 0, 0.2263], ["Pt", "4i", 0.3503, 0, 0.4563], ["Pt", "4i", 0.3848, 0, 0.9202], ["Pt", "4i", 0.4328, 0, 0.7513], ["Si", "4i", 0.2606, 0, 0.5938]], "relaxed_in": "r²SCAN", "starting_structure": "a calculated one from the Alexandria database"}, "values": {"sites": {"Ca1": {"Vzz_1e21_V_per_m2": 2.73, "asymmetry": 0.26, "isotope": "43Ca", "quadrupole_coupling_size_MHz": 2.7, "highest_NQR_line_MHz": 0.574}, "Ca2": {"Vzz_1e21_V_per_m2": 1.22, "asymmetry": 0.24, "isotope": "43Ca", "quadrupole_coupling_size_MHz": 1.2, "highest_NQR_line_MHz": 0.256}, "Ca3": {"Vzz_1e21_V_per_m2": 0.62, "asymmetry": 0.42, "isotope": "43Ca", "quadrupole_coupling_size_MHz": 0.613, "highest_NQR_line_MHz": 0.129}, "Pt1": {"Vzz_1e21_V_per_m2": 14.7, "asymmetry": 0.87, "Vzz_axis": "towards a neighbouring Si"}, "Pt2": {"Vzz_1e21_V_per_m2": 18.5, "asymmetry": 0.8, "Vzz_axis": "along b"}, "Pt3": {"Vzz_1e21_V_per_m2": -20.0, "asymmetry": 0.99}, "Si": {"Vzz_1e21_V_per_m2": 2.31, "asymmetry": 0.09}}}, "ground_state": {"method": "r²SCAN", "program": "dft", "energy_above_hull_meV_per_atom": 54, "magnetic_order": "none"}, "notes_on_the_results": {"notes": ["By Löwdin's projections in the DFT code, Pt1's d orbitals hold 9.05 electrons, and dxy + dx²−y² − (dxz + dyz)/2 − dz² is 0.00, with z along the axis of Vzz; Pt2's d orbitals hold 9.21 electrons, and dxy + dx²−y² − (dxz + dyz)/2 − dz² is −0.06, with z along the axis of Vzz; Pt3's d orbitals hold 9.16 electrons, and dxy + dx²−y² − (dxz + dyz)/2 − dz² is +0.12, with z along the axis of Vzz. These counts move charge from anions to cations, so they compare only between sites with like neighbours, and to about 0.03 electron. A positive imbalance makes Vzz more positive, but uneven p orbitals, which aren't counted, often outweigh it.", "The gradient at Pt1, Pt2 and Pt3 is what is left of large parts that cancel.", "At Ca1, Ca2, Ca3 and Si, a coarser mesh of k-points may change the gradient by up to a quarter, or by 0.04 × 10²¹ V/m² where it is small.", "We haven't compared a gradient at Pt1, Pt2 and Pt3 with measurement, so the known error doesn't cover it.", "Where the asymmetry is near 1, Vzz's sign and axis say little."]}, "run_times": {"this_property": ["r²SCAN single point with electric field gradients (14 atoms, 735 k-points): 61 s on 16 vCPUs (Intel Xeon).", "r²SCAN single point with electric field gradients on a coarser k-mesh as a check (14 atoms, 288 k-points): 87 s on 4 vCPUs (Intel Xeon).", "r²SCAN single point (14 atoms, 288 k-points): 21 s on 16 vCPUs (AMD EPYC).", "Together these used 28 vCPU-minutes."]}}